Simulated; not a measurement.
{"formula": "Na2MnTiF8", "space_group": "Cmmm", "property": "relaxed structure and formation energy", "method": {"name": "r²SCAN+U (U = 1.7 eV on Mn and 1.4 eV on Ti)", "program": "dft", "known_error": "On oxides and halides with a U in our tests, it missed measured formation enthalpies by 0.03 eV per atom and volumes by 1% on average. Its competing phases and elements may have used any of our builds. Put on one zero, their energies agreed within 0.13 meV per atom in nine of ten, but about one magnetic run in fifty ended in another state."}, "notes": ["A learned potential took the relaxation's first steps, and DFT finished it. No distortion of lower symmetry was looked for, except any that an order of spins or orbitals brings, so the crystal may be unstable against one.", "The hull is built from a list of measured and predicted phases of these elements, in the same method. Most of those were relaxed by a learned potential and then loosely by DFT, which in a few left the potential's cell as it was.", "The energies of the metals with a U, and of O₂, F₂ and Cl₂, each have a shift that is fitted to measured formation enthalpies.", "In our tests on fluorides of Cr and Co, the method favoured the metal's higher valence by about 0.2 eV per metal atom, which bears on the energy above the hull.", "A label such as F1 counts that element's sites, in the structure's order.", "The formation energy is relative to bcc Na, Mn's fitted energy, Ti's fitted energy and F₂'s fitted energy.", "Our list of phases has no other structure of this formula, so none was compared.", "In our tests on five chlorides and bromides, the gap in r²SCAN with a U was up to 1.5 eV too narrow. We have tested no fluoride, whose gap may be several eV too narrow.", "r²SCAN+U can choose the wrong magnetic order, or give one to a crystal that really has none."], "caution": "Some of these results are doubtful; see the notes after them.", "structure": {"cell": {"a": 6.836, "b": 7.137, "c": 6.644}, "sites": [["Na", "4k", 0, 0, 0.2464], ["Mn", "2b", 0.5, 0, 0], ["Ti", "2c", 0.5, 0, 0.5], ["F", "4g", 0.2164, 0, 0], ["F", "4h", 0.2277, 0, 0.5], ["F", "8n", 0, 0.3216, 0.2896]], "relaxed_in": "r²SCAN+U (U = 1.7 eV on Mn and 1.4 eV on Ti)", "before_relaxation": {"source": "a calculated one from the Alexandria database", "space_group": "Cmmm", "cell": {"a": 6.962, "b": 7.31, "c": 6.722}, "sites": [["Na", "4k", 0, 0, 0.246], ["Mn", "2b", 0.5, 0, 0], ["Ti", "2c", 0.5, 0, 0.5], ["F", "4g", 0.2171, 0, 0], ["F", "4h", 0.2302, 0, 0.5], ["F", "8n", 0, 0.3237, 0.2902]]}}, "values": {"formation_energy_eV_per_atom": -3.27, "energy_above_hull_meV_per_atom": 54, "band_gap_eV": 1.73, "gap_is_direct": true, "least_direct_gap_eV": 1.73, "density_g_per_cm3": 3.08, "volume_Å3_per_atom": 13.51, "magnetic_order": "ferromagnetic", "kind_of_order_is_decided_in_this_method": false, "net_moment_μB_per_formula_unit": 5.0, "dimensions_of_bonding": 3, "is_polar": false, "nearest_neighbours_Å": {"Ti–F": 1.86, "Mn–F": 1.94, "Na–F": 2.21}, "neighbours": {"Na": "6 F (2 at 2.21, 2 at 2.29 and 2 at 2.31 Å) [NaF₆ octahedron, angles 84 to 95°]", "Mn": "6 F (2 at 1.94 and 4 at 2.31 Å, the nearest two 180° apart)", "Ti": "6 F (2 at 1.86 and 4 at 1.89 Å) [TiF₆ octahedron, angles 85 to 95°]", "F1": "1 Mn at 1.94 Å and 2 Na at 2.21 Å", "F2": "1 Ti at 1.86 Å and 2 Na at 2.29 Å", "F3": "1 Ti at 1.89 Å, 1 Mn at 2.31 Å and 1 Na at 2.31 Å"}, "shortest_distances_of_other_pairs_Å": {"Na–Na": 3.27, "Mn–Ti": 3.32, "Na–Mn": 3.79, "Na–Ti": 3.81}, "lowest_mixture_of_other_formulas": [{"formula": "Na2TiF6", "space_group": "P321", "share_of_atoms": 0.75, "formation_energy_eV_per_atom": -3.446, "structure_is_from": "the Materials Project"}, {"formula": "MnF2", "space_group": "P4_2/mnm", "share_of_atoms": 0.25, "formation_energy_eV_per_atom": -2.953, "structure_is_from": "the Materials Project"}], "energy_above_that_mixture_meV_per_atom": 54}, "notes_on_the_results": {"notes": ["Another state ties with parallel spins, which are shown by convention.", "The lowest orders that were compared lie within 1 meV per magnetic atom of each other, so in this method the crystal would order only below about 10 K, if at all, unless other pairs of spins couple more strongly.", "Through its 6 F, Na shares edges with 2 Na, and corners with 4 Mn and 4 Ti. Through its 6 F, Mn shares edges with 2 Ti, and corners with 8 Na. Through its 6 F, Ti shares edges with 2 Mn, and corners with 8 Na.", "The magnetic order is undecided, since the lowest states are too close to rank with confidence.", "The gap depends on the order: in r²SCAN+U and on the same k-points, another state, with opposed spins and no net moment, has a gap that is 0.18 eV wider.", "Occupations of the d shells' natural orbitals, out of 1 for each spin, with U = 1.7 eV on Mn and 1.4 eV on Ti: Mn, majority 1.00 × 4, 0.95 and minority 0.10, 0.04 × 3, 0.01; Ti, majority 0.26, 0.25, 0.17, 0.16, 0.15 and minority 0.26, 0.25, 0.16, 0.15, 0.13.", "The band gap is direct, at a point near k = (0.45, 0, 0.5). Both edges of the gap belong to the majority spin. The valence bands are as high at the zone-boundary point k = (0.5, 0.5, 0.5), to within 0.01 eV. The conduction bands are as low at the zone-boundary point k = (0, 0, 0.5), to within 0.01 eV. Here k is in the reciprocal axes of the conventional cell."]}, "run_times": {"relaxation_and_ground_state": ["The learned potential PET-OMat, first guess at the structure, which DFT may not use (12 atoms): 7 s on 4 vCPUs (Intel Xeon).", "r²SCAN+U single point, 8 runs (spin-polarised): from 7 s (24 atoms, 16 k-points, light settings) to 30 s (12 atoms, 256 k-points) on 4 vCPUs, summing to 1.8 min.", "r²SCAN+U single point (24 atoms, 128 k-points, spin-polarised): 21 s on 16 vCPUs (Intel Xeon).", "r²SCAN+U relaxation (12 atoms, 72 k-points, spin-polarised, 6 steps): 14 s on 16 vCPUs (Intel Xeon).", "r²SCAN+U single point with band energies, 2 runs (12 atoms, 256 k-points, spin-polarised): 6 s (bands at 36 k-points) and 34 s (bands at 91 k-points) on 16 vCPUs.", "Together these used 28 vCPU-minutes."]}}